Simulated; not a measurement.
{"material": "LaScO₃/SrSnO₃ on SrSnO₃(001)", "family": "junctions of perovskite oxides", "design": {"substrate": "SrSnO3", "face": "001", "first": "LaScO3", "second": "SrSnO3"}, "junction": "LaScO₃/SrSnO₃ on SrSnO₃(001)", "structure": "perovskite", "substrate": "SrSnO₃", "face": "(001)", "method": {"program": "dft", "version": "0.2.0 for most permittivities and relaxations of superlattices", "settings": "PAW at 520 eV. Each layer is relaxed in r²SCAN as a strained bulk crystal. Its band edges are those of a dielectric-dependent hybrid, which is PBE0 with its share of exact exchange set once to the inverse of the layer's electronic permittivity in r²SCAN. r²SCAN adds the shifts from a finer k-mesh and from spin–orbit coupling. The potentials at the atoms of an r²SCAN superlattice line up the two layers, whose middles are held while the interfaces relax, and the barriers are the mean of its two interfaces'."}, "check_against_measurements": {"summary": "The barrier for holes was compared with five measured junctions (Schafranek et al., 2011; Treske et al., 2015; Baniecki et al., 2017; Kim et al., 2019; Hoffmann et al., 2026), which are too few for a verdict. Two of the five are photoemission values that their authors think 0.3 and 0.4 eV too small, and two more junctions were left out since laboratories disagree. Its mean error was 0.58 eV in a value, more than the measured values' mean size of 0.34 eV, and 0.43 eV in a change between two junctions, which beats predicting no change (0.73 eV) only through one of the five. Two barriers calculated as 1.1 eV were measured as 0.16 and 0.30 eV, and one calculated as −0.54 eV as 0.15 eV. HSE06, which hadn't been chosen beforehand, did better on the same five, with 0.37 eV in a value and 0.16 eV in a change. The barrier for electrons did worse than predicting no change, with a mean error of 1.2 eV on six junctions, whose values were derived from valence offsets and gaps, or from tunnelling fits that their authors call underestimates (Kim et al., 2017 and 2019; Cho et al., 2021). Alloys and the gaps are unchecked.", "properties": {"barrier for holes": {"bar": "missed, with too few cases, an error in a change of 0.43 eV, against a bar of 0.35 and 0.73 for predicting no change, and an error in a value of 0.58 eV, against a bar of 0.17", "least_change_taken_as_resolved": "0.75 eV"}}, "failed": {"barrier for electrons": "an error in a change of 0.83 eV, against a bar of 0.13 and 0.27 for predicting no change"}}, "warnings": "An alloy is one small ordered cell, the interfaces are undoped, and the atoms don't vibrate. Whether a layer could be grown, or would relax its strain, separate or take another structure, is untested. Each bulk layer keeps a centre of inversion, so a ferroelectric is calculated unpolarised. The superlattice's free planes can polarise. In five junctions with a titanate, barring their moves in the plane changed the r²SCAN line-up by up to 0.05 eV. Relaxed in the DFT code's r²SCAN, eleven alloys' lattice constants lay from 0.1% below to 0.8% above the interpolated ones, so an alloy's strains can be out by that much. Two B cations in equal amounts are in rock-salt order, whose gap may be far from a random alloy's. The layers share an AO plane at one interface and a BO₂ plane at the other, and the barriers are the mean of the two. Those planes leave no charge even where the cations' valences differ, so any electron gas is left out.", "definitions": "The barrier for electrons is the second layer's conduction edge less the first's, and that for holes is the first's valence edge less the second's. Of the four methods, the last is the result, and the only one that the check against measurements speaks of. The substrate only sets the lattice in the plane. Strain is positive under tension, against a lattice that in an alloy is interpolated linearly between calculated ones.", "barriers_from_the_first_layer_into_the_second_eV": {"r²SCAN": {"electrons": -2.116, "holes": 0.305}, "HSE06": {"electrons": -2.657, "holes": 0.42}, "dielectric-dependent hybrid": {"electrons": -2.537, "holes": 0.638}, "that hybrid with spin–orbit coupling": {"electrons": -2.541, "holes": 0.649}}, "calculated_alignment": "staggered (type II)", "layers": [{"material": "LaScO₃", "is_an_ordered_model_of_an_alloy": false, "strains_along_the_cell_vectors_in_the_plane_percent": [-0.17, -0.17], "principal_strains_in_the_plane_percent": [-0.17, -0.17], "strain_along_the_growth_percent": 0.03, "mean_bonds_A": {"Sc–O": 2.102}, "mean_B_O_B_angles_degrees": {"in the plane": 149.2, "across the plane": 147.8}, "electronic_permittivity_r2scan": 4.64, "share_of_exact_exchange": 0.216, "orbitals_of_the_edges_r2scan": {"valence": {"O 2p": 0.96, "La 5p": 0.011, "La 5d": 0.019, "La 4f": 0.006}, "conduction": {"O 2p": 0.022, "Sc 3d": 0.63, "La 5d": 0.1, "La 4f": 0.247}}, "gap_eV": {"r²SCAN": 4.442, "HSE06": 5.779, "dielectric-dependent hybrid": 6.176, "that hybrid with spin–orbit coupling": 6.173}, "structure_before_relaxing_A": {"symbols": ["O", "O", "O", "O", "O", "O", "O", "O", "O", "O", "O", "O", "Sc", "Sc", "Sc", "Sc", "La", "La", "La", "La"], "cell": [[5.723, 0.0, 0.0], [0.0, 5.723, 0.0], [0.0, 0.0, 8.115496]], "positions": [[1.287675, 1.573825, -0.202905], [4.149175, 1.287675, 0.202905], [1.573825, 4.435325, -0.202905], [4.435325, 4.149175, 0.202905], [0.286126, 0.0, 2.028874], [2.575374, 2.8615, 2.028874], [1.287675, 1.573825, 4.260653], [4.149175, 1.287675, 3.854844], [1.573825, 4.435325, 4.260653], [4.435325, 4.149175, 3.854844], [-0.286126, 0.0, 6.086622], [3.147626, 2.8615, 6.086622], [0.0, 0.0, 0.0], [2.8615, 2.8615, 0.0], [0.0, 0.0, 4.057748], [2.8615, 2.8615, 4.057748], [2.8615, 0.0, 2.028874], [0.0, 2.8615, 2.028874], [2.8615, 0.0, 6.086622], [0.0, 2.8615, 6.086622]]}, "structure_after_relaxing_A": {"symbols": ["O", "O", "O", "O", "O", "O", "O", "O", "O", "O", "O", "O", "Sc", "Sc", "Sc", "Sc", "La", "La", "La", "La"], "cell": [[5.723, 0.0, 0.0], [0.0, 5.723, 0.0], [0.0, 0.0, 8.109159]], "positions": [[1.178009, 1.689717, 7.68645], [4.039509, 1.171783, 0.422709], [1.683491, 4.551217, 7.68645], [4.544991, 4.033283, 0.422709], [0.559468, 0.171918, 2.02729], [2.302032, 3.033418, 2.02729], [1.178009, 1.689717, 4.477288], [4.039509, 1.171783, 3.631871], [1.683491, 4.551217, 4.477288], [4.544991, 4.033283, 3.631871], [5.163532, -0.171918, 6.081869], [3.420968, 2.689582, 6.081869], [0.0, 0.0, 0.0], [2.8615, 2.8615, 0.0], [-0.0, -0.0, 4.054579], [2.8615, 2.8615, 4.054579], [2.916551, -0.227477, 2.02729], [-0.055051, 2.634023, 2.02729], [2.806449, 0.227477, 6.081869], [0.055051, 3.088977, 6.081869]]}}, {"material": "SrSnO₃", "is_an_ordered_model_of_an_alloy": false, "strains_along_the_cell_vectors_in_the_plane_percent": [0.0, 0.0], "principal_strains_in_the_plane_percent": [0.0, 0.0], "strain_along_the_growth_percent": -0.06, "mean_bonds_A": {"Sn–O": 2.06}, "mean_B_O_B_angles_degrees": {"in the plane": 158.3, "across the plane": 158.1}, "electronic_permittivity_r2scan": 3.98, "share_of_exact_exchange": 0.251, "orbitals_of_the_edges_r2scan": {"valence": {"O 2p": 0.992, "Sr 4p": 0.006}, "conduction": {"O 2s": 0.236, "O 2p": 0.208, "Sn 5s": 0.456, "Sr 4s": 0.007, "Sr 5s": 0.092}}, "gap_eV": {"r²SCAN": 2.631, "HSE06": 3.542, "dielectric-dependent hybrid": 4.276, "that hybrid with spin–orbit coupling": 4.281}, "structure_before_relaxing_A": {"symbols": ["O", "O", "O", "O", "O", "O", "O", "O", "O", "O", "O", "O", "Sn", "Sn", "Sn", "Sn", "Sr", "Sr", "Sr", "Sr"], "cell": [[5.723, 0.0, 0.0], [0.0, 5.723, 0.0], [0.0, 0.0, 8.094]], "positions": [[1.287675, 1.573825, -0.202339], [4.149175, 1.287675, 0.202339], [1.573825, 4.435325, -0.202339], [4.435325, 4.149175, 0.202339], [0.286166, 0.0, 2.0235], [2.575334, 2.8615, 2.0235], [1.287675, 1.573825, 4.249339], [4.149175, 1.287675, 3.844661], [1.573825, 4.435325, 4.249339], [4.435325, 4.149175, 3.844661], [-0.286166, 0.0, 6.0705], [3.147666, 2.8615, 6.0705], [0.0, 0.0, 0.0], [2.8615, 2.8615, 0.0], [0.0, 0.0, 4.047], [2.8615, 2.8615, 4.047], [2.8615, 0.0, 2.0235], [0.0, 2.8615, 2.0235], [2.8615, 0.0, 6.0705], [0.0, 2.8615, 6.0705]]}, "structure_after_relaxing_A": {"symbols": ["O", "O", "O", "O", "O", "O", "O", "O", "O", "O", "O", "O", "Sn", "Sn", "Sn", "Sn", "Sr", "Sr", "Sr", "Sr"], "cell": [[5.723, 0.0, 0.0], [0.0, 5.723, 0.0], [0.0, 0.0, 8.089537]], "positions": [[1.243903, 1.615774, 7.803698], [4.105403, 1.245726, 0.285839], [1.617597, 4.477274, 7.803698], [4.479097, 4.107226, 0.285839], [0.38416, 0.076092, 2.022384], [2.47734, 2.937592, 2.022384], [1.243903, 1.615774, 4.330608], [4.105403, 1.245726, 3.758929], [1.617597, 4.477274, 4.330608], [4.479097, 4.107226, 3.758929], [5.33884, -0.076092, 6.067153], [3.24566, 2.785408, 6.067153], [0.0, 0.0, -0.0], [2.8615, 2.8615, -0.0], [-0.0, 0.0, 4.044769], [2.8615, 2.8615, 4.044769], [2.892675, -0.151391, 2.022384], [-0.031175, 2.710109, 2.022384], [2.830325, 0.151391, 6.067153], [0.031175, 3.012891, 6.067153]]}}], "superlattice": {"thicknesses_A": {"LaScO₃": 22.3, "SrSnO₃": 26.3}, "atoms_held": [1, 3, 6, 8, 11, 14, 17, 20, 23, 26, 29, 31, 34, 36, 39, 42, 45, 48, 51, 53, 56, 59, 63, 66, 70, 73, 76, 79, 82, 85, 89, 92, 95, 98, 102, 105, 108, 111, 115, 118], "structure_before_relaxing_A": {"symbols": ["O", "O", "O", "O", "O", "O", "O", "O", "O", "O", "O", "O", "O", "O", "O", "O", "O", "O", "O", "O", "O", "O", "O", "O", "O", "O", "O", "O", "O", "O", "O", "O", "O", "Sc", "Sc", "Sc", "Sc", "Sc", "Sc", "Sc", "Sc", "Sc", "Sc", "Sc", "La", "La", "La", "La", "La", "La", "La", "La", "La", "La", "La", "O", "O", "O", "O", "O", "O", "O", "O", "O", "O", "O", "O", "O", "O", "O", "O", "O", "O", "O", "O", "O", "O", "O", "O", "O", "O", "O", "O", "O", "O", "O", "O", "O", "O", "O", "O", "O", "O", "O", "Sn", "Sn", "Sn", "Sn", "Sn", "Sn", "Sn", "Sn", "Sn", "Sn", "Sn", "Sn", "Sn", "Sr", "Sr", "Sr", "Sr", "Sr", "Sr", "Sr", "Sr", "Sr", "Sr", "Sr", "Sr", "Sr"], "cell": [[5.723, 0.0, 0.0], [0.0, 5.723, 0.0], [0.0, 0.0, 48.591182]], "positions": [[1.178009, 1.689717, 48.168474], [1.178009, 1.689717, 7.68645], [1.178009, 1.689717, 15.795609], [4.039509, 1.171783, 8.531868], [4.039509, 1.171783, 16.641027], [1.683491, 4.551217, 48.168474], [1.683491, 4.551217, 7.68645], [1.683491, 4.551217, 15.795609], [4.544991, 4.033283, 8.531868], [4.544991, 4.033283, 16.641027], [0.559468, 0.171918, 2.02729], [0.559468, 0.171918, 10.136449], [0.559468, 0.171918, 18.245608], [2.302032, 3.033418, 2.02729], [2.302032, 3.033418, 10.136449], [2.302032, 3.033418, 18.245608], [1.178009, 1.689717, 4.477288], [1.178009, 1.689717, 12.586447], [1.178009, 1.689717, 20.695606], [4.039509, 1.171783, 3.631871], [4.039509, 1.171783, 11.74103], [4.039509, 1.171783, 19.850189], [1.683491, 4.551217, 4.477288], [1.683491, 4.551217, 12.586447], [1.683491, 4.551217, 20.695606], [4.544991, 4.033283, 3.631871], [4.544991, 4.033283, 11.74103], [4.544991, 4.033283, 19.850189], [5.163532, 5.551082, 6.081869], [5.163532, 5.551082, 14.191028], [3.420968, 2.689582, 6.081869], [3.420968, 2.689582, 14.191028], [3.420968, 2.689582, 22.300187], [0.0, 0.0, 0.0], [0.0, 0.0, 8.109159], [0.0, 0.0, 16.218318], [2.8615, 2.8615, 8.109159], [2.8615, 2.8615, 16.218318], [0.0, 0.0, 4.054579], [0.0, 0.0, 12.163738], [0.0, 0.0, 20.272897], [2.8615, 2.8615, 4.054579], [2.8615, 2.8615, 12.163738], [2.8615, 2.8615, 20.272897], [2.916551, 5.495523, 2.02729], [2.916551, 5.495523, 10.136449], [2.916551, 5.495523, 18.245608], [5.667949, 2.634023, 2.02729], [5.667949, 2.634023, 10.136449], [5.667949, 2.634023, 18.245608], [2.806449, 0.227477, 6.081869], [2.806449, 0.227477, 14.191028], [0.055051, 3.088977, 6.081869], [0.055051, 3.088977, 14.191028], [0.055051, 3.088977, 22.300187], [1.243903, 1.615774, 24.036732], [1.243903, 1.615774, 32.126269], [1.243903, 1.615774, 40.215806], [4.105403, 1.245726, 24.60841], [4.105403, 1.245726, 32.697947], [4.105403, 1.245726, 40.787484], [4.105403, 1.245726, 0.285839], [1.617597, 4.477274, 24.036732], [1.617597, 4.477274, 32.126269], [1.617597, 4.477274, 40.215806], [4.479097, 4.107226, 24.60841], [4.479097, 4.107226, 32.697947], [4.479097, 4.107226, 40.787484], [4.479097, 4.107226, 0.285839], [0.38416, 0.076092, 26.344955], [0.38416, 0.076092, 34.434492], [0.38416, 0.076092, 42.524029], [2.47734, 2.937592, 26.344955], [2.47734, 2.937592, 34.434492], [2.47734, 2.937592, 42.524029], [1.243903, 1.615774, 28.653179], [1.243903, 1.615774, 36.742716], [1.243903, 1.615774, 44.832253], [4.105403, 1.245726, 28.0815], [4.105403, 1.245726, 36.171037], [4.105403, 1.245726, 44.260574], [1.617597, 4.477274, 28.653179], [1.617597, 4.477274, 36.742716], [1.617597, 4.477274, 44.832253], [4.479097, 4.107226, 28.0815], [4.479097, 4.107226, 36.171037], [4.479097, 4.107226, 44.260574], [5.33884, 5.646908, 22.300187], [5.33884, 5.646908, 30.389724], [5.33884, 5.646908, 38.479261], [5.33884, 5.646908, 46.568798], [3.24566, 2.785408, 30.389724], [3.24566, 2.785408, 38.479261], [3.24566, 2.785408, 46.568798], [0.0, -0.0, 24.322571], [0.0, -0.0, 32.412108], [0.0, -0.0, 40.501645], [2.8615, 2.8615, 24.322571], [2.8615, 2.8615, 32.412108], [2.8615, 2.8615, 40.501645], [2.8615, 2.8615, -0.0], [0.0, -0.0, 28.36734], [0.0, -0.0, 36.456877], [0.0, -0.0, 44.546414], [2.8615, 2.8615, 28.36734], [2.8615, 2.8615, 36.456877], [2.8615, 2.8615, 44.546414], [2.892675, 5.571609, 26.344955], [2.892675, 5.571609, 34.434492], [2.892675, 5.571609, 42.524029], [5.691825, 2.710109, 26.344955], [5.691825, 2.710109, 34.434492], [5.691825, 2.710109, 42.524029], [2.830325, 0.151391, 22.300187], [2.830325, 0.151391, 30.389724], [2.830325, 0.151391, 38.479261], [2.830325, 0.151391, 46.568798], [0.031175, 3.012891, 30.389724], [0.031175, 3.012891, 38.479261], [0.031175, 3.012891, 46.568798]]}, "structure_after_relaxing_A": {"symbols": ["O", "O", "O", "O", "O", "O", "O", "O", "O", "O", "O", "O", "O", "O", "O", "O", "O", "O", "O", "O", "O", "O", "O", "O", "O", "O", "O", "O", "O", "O", "O", "O", "O", "Sc", "Sc", "Sc", "Sc", "Sc", "Sc", "Sc", "Sc", "Sc", "Sc", "Sc", "La", "La", "La", "La", "La", "La", "La", "La", "La", "La", "La", "O", "O", "O", "O", "O", "O", "O", "O", "O", "O", "O", "O", "O", "O", "O", "O", "O", "O", "O", "O", "O", "O", "O", "O", "O", "O", "O", "O", "O", "O", "O", "O", "O", "O", "O", "O", "O", "O", "O", "Sn", "Sn", "Sn", "Sn", "Sn", "Sn", "Sn", "Sn", "Sn", "Sn", "Sn", "Sn", "Sn", "Sr", "Sr", "Sr", "Sr", "Sr", "Sr", "Sr", "Sr", "Sr", "Sr", "Sr", "Sr", "Sr"], "cell": [[5.723, 0.0, 0.0], [0.0, 5.723, 0.0], [0.0, 0.0, 48.591182]], "positions": [[1.200864, 1.704398, 48.334364], [1.178009, 1.689717, 7.68645], [1.176782, 1.690233, 15.787842], [4.039509, 1.171783, 8.531868], [4.0341, 1.170025, 16.639837], [1.702985, 4.546786, 48.346154], [1.683491, 4.551217, 7.68645], [1.680327, 4.551981, 15.792791], [4.544991, 4.033283, 8.531868], [4.541927, 4.03746, 16.650225], [0.516736, 0.168514, 2.041509], [0.559468, 0.171918, 10.136449], [0.550474, 0.177932, 18.240033], [2.347123, 3.002455, 2.032199], [2.302032, 3.033418, 10.136449], [2.313479, 3.022551, 18.235723], [1.173851, 1.701761, 4.46783], [1.178009, 1.689717, 12.586447], [1.126936, 1.724926, 20.632407], [4.031985, 1.173052, 3.643278], [4.039509, 1.171783, 11.74103], [4.038102, 1.184205, 19.854742], [1.693941, 4.562168, 4.455986], [1.683491, 4.551217, 12.586447], [1.621452, 4.499972, 20.615498], [4.552188, 4.028537, 3.646611], [4.544991, 4.033283, 11.74103], [4.529589, 4.035796, 19.907968], [5.163387, 5.550221, 6.084725], [5.163532, 5.551082, 14.191028], [3.420581, 2.691243, 6.084454], [3.420968, 2.689582, 14.191028], [3.353295, 2.769156, 22.334306], [0.035973, 0.004242, -0.031789], [0.0, 0.0, 8.109159], [-0.004613, 0.004076, 16.218112], [2.8615, 2.8615, 8.109159], [2.861549, 2.861845, 16.21824], [-0.010552, 0.00241, 4.055295], [0.0, 0.0, 12.163738], [0.010389, 0.005027, 20.260584], [2.876122, 2.867628, 4.071518], [2.8615, 2.8615, 12.163738], [2.827657, 2.855028, 20.258631], [2.883282, 5.52671, 2.025798], [2.916551, 5.495523, 10.136449], [2.908266, 5.499226, 18.255215], [5.671507, 2.636321, 2.028018], [5.667949, 2.634023, 10.136449], [5.664427, 2.642737, 18.263456], [2.806224, 0.228167, 6.083751], [2.806449, 0.227477, 14.191028], [0.057013, 3.091312, 6.083848], [0.055051, 3.088977, 14.191028], [0.044709, 3.086433, 22.210695], [1.208976, 1.653559, 23.963878], [1.243903, 1.615774, 32.126269], [1.245688, 1.612959, 40.20928], [4.093955, 1.238982, 24.671867], [4.105403, 1.245726, 32.697947], [4.106087, 1.24446, 40.783272], [4.070156, 1.259101, 0.424917], [1.595927, 4.45494, 23.972794], [1.617597, 4.477274, 32.126269], [1.616619, 4.475559, 40.208476], [4.491782, 4.095397, 24.657336], [4.479097, 4.107226, 32.697947], [4.480864, 4.105846, 40.782162], [4.474353, 4.084071, 0.428083], [0.415739, 0.087678, 26.336684], [0.38416, 0.076092, 34.434492], [0.391046, 0.077156, 42.525875], [2.455903, 2.941238, 26.340332], [2.47734, 2.937592, 34.434492], [2.470132, 2.940935, 42.517772], [1.248243, 1.61191, 28.659153], [1.243903, 1.615774, 36.742716], [1.25909, 1.614526, 44.83717], [4.112839, 1.248448, 28.077638], [4.105403, 1.245726, 36.171037], [4.111071, 1.254821, 44.238089], [1.618083, 4.474094, 28.654193], [1.617597, 4.477274, 36.742716], [1.625569, 4.472463, 44.838196], [4.475926, 4.112476, 28.074777], [4.479097, 4.107226, 36.171037], [4.47818, 4.107211, 44.236073], [5.295608, 5.584689, 22.335518], [5.339346, 5.644308, 30.386735], [5.33884, 5.646908, 38.479261], [5.340059, 5.638841, 46.549299], [3.247881, 2.784745, 30.386723], [3.24566, 2.785408, 38.479261], [3.285977, 2.775377, 46.571483], [-0.019755, 0.007554, 24.323897], [0.0, 0.0, 32.412108], [0.001862, -0.001092, 40.503067], [2.87894, 2.859407, 24.322356], [2.8615, 2.8615, 32.412108], [2.860966, 2.860952, 40.501377], [2.843787, 2.871203, -0.008451], [0.005754, -0.001107, 28.365035], [0.0, 0.0, 36.456877], [-0.003018, 0.000877, 44.550389], [2.860936, 2.858181, 28.365113], [2.8615, 2.8615, 36.456877], [2.871794, 2.862666, 44.539092], [2.902496, 5.55588, 26.366333], [2.892675, 5.571609, 34.434492], [2.894944, 5.570151, 42.521431], [5.688634, 2.702314, 26.359688], [5.691825, 2.710109, 34.434492], [5.69285, 2.707085, 42.518506], [2.811057, 0.181116, 22.237636], [2.831947, 0.150255, 30.396402], [2.830325, 0.151391, 38.479261], [2.836769, 0.162229, 46.547501], [0.032225, 3.012731, 30.395893], [0.031175, 3.012891, 38.479261], [0.052089, 3.030676, 46.543744]]}}, "run_times": ["r²SCAN relaxation of a strained layer in the DFT code, 4 runs (20 atoms): 24 to 32 s each on 16 vCPUs (AMD EPYC).", "r²SCAN bands and permittivity of a strained layer in the DFT code, 2 runs (20 atoms): 63 to 106 s each on 16 vCPUs (AMD EPYC, Intel Xeon).", "r²SCAN, HSE06, dielectric-dependent hybrid and spin–orbit levels of a strained layer in the DFT code, 2 runs (20 atoms): 184 to 295 s each on 16 vCPUs (Intel Xeon).", "r²SCAN relaxation of the superlattice (120 atoms): 164 s on 16 vCPUs (AMD EPYC)."]}